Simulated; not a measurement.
{"formula": "UH2Cl2", "space_group": "R-3m", "property": "refractive index and optical absorption", "method": {"name": "r²SCAN+rVV10 by independent particles, moved to HSE06's gap, without excitons, local fields, phonons or spin–orbit coupling", "program": "dft", "known_error": "We have no test on magnets, and in our tests on 54 other crystals with direct gaps over 1.2 eV, it missed the refractive index measured below the gap by 3% on average."}, "notes": ["Spin–orbit coupling, which is left out, splits a partly filled f shell, and may change the gap and this spectrum markedly.", "The onsets share the error of HSE06's gap. We have no test on such magnets, and in our tests on four magnetic dioxides of actinides HSE06 missed the measured gap by 0.3 eV on average.", "Coordinates of k are in the reciprocal axes of the conventional cell.", "The remaining notes are on the crystal's structure and ground state.", "A partly filled 5f shell has several states in r²SCAN, and a calculation can end in one that is up to 0.1 eV per atom above the lowest, with another gap and another ranking of the magnetic orders.", "The ground state's moments on uranium are the spins alone, without the orbital moments that spin–orbit coupling brings. The real moments on uranium, and their order, may be quite different, or they may vanish.", "r²SCAN puts the filled 5f levels of uranium too high and the empty ones too low, so the real gap may be much wider than r²SCAN's, as it was by 1.5 to 2 eV in our tests of three dioxides.", "With spin–orbit coupling a gap in r²SCAN+rVV10 is usually too narrow, so it needn't be nearer the real one than the gap without.", "r²SCAN+rVV10 can choose the wrong magnetic order, or give one to a crystal that really has none."], "caution": "Some of these results are doubtful; see the notes after them.", "structure": {"cell": {"a": 3.652, "c": 20.955}, "sites": [["U", "3a", 0, 0, 0], ["H", "6c", 0, 0, 0.3558], ["Cl", "6c", 0, 0, 0.2376]], "relaxed_in": "r²SCAN+rVV10", "starting_structure": "a calculated one from the Alexandria database"}, "values": {"refractive_index_at_long_wavelengths": 2.22, "electronic_permittivity": 4.95, "refractive_index_at_589_nm": 2.37, "refractive_index_at_589_nm_by_polarisation": {"across c": 2.5, "along c": 2.07}, "birefringence_at_long_wavelengths": 0.303, "birefringence_at_589_nm": 0.462, "abbe_number": null, "onset_of_direct_absorption_at_1_per_μm_eV": 2.71, "onset_above_band_gap_eV": 0.11, "onset_of_direct_absorption_at_10_per_μm_eV": 2.73, "direct_absorption_at_589_nm_per_μm": 0, "efficiency_of_an_ideal_solar_cell_0.5_μm_thick_by_direct_absorption_percent": 8.1}, "ground_state": {"method": "r²SCAN+rVV10", "program": "dft", "energy_above_hull_meV_per_atom": 94, "magnetic_order": "ferromagnetic", "kind_of_order_is_decided_in_this_method": false}, "notes_on_the_results": {"notes": ["Every transition is moved up by 2.08 eV, which makes the least direct gap 2.71 eV, as in HSE06. The band gap in HSE06 is 2.61 eV, and without phonons nothing is absorbed between the two.", "The transition across r²SCAN+rVV10's least direct gap, at a point near k = (0.15, 0, 0.88), is weak: its Kane energy 2|p|²/m is 0.09 eV, as a mean over polarisations (0.13 across c and 0.00 along c). No transition at that point up to 3.0 eV higher has a mean Kane energy of 1 eV. But absorption is strong just above that gap, so the transition across the least direct gap doesn't describe the edge.", "Some polarisation reaches 1 per μm at 2.71 eV, and at 3.11 eV all of them do, a spread of 0.39 eV. By axis, it is first reached at 2.71 eV across c and 3.11 eV along c.", "Up to 10 eV, the mean ε₂, smoothed by 0.1 eV, has peaks of 2.8 at 2.8 eV, 1.2 at 4.1 eV and 6.4 at 6.7 eV.", "The mean index rises by 0.2444 from 656 to 486 nm, for an Abbe number of 5.6, which doesn't count, since the crystal absorbs at or near those wavelengths.", "Sunlight (AM1.5G) offers 5.0 mA/cm² above the band gap of 2.61 eV, of which a film 500 nm thick on a mirror, with no reflection at its front, absorbs 3.8 by direct transitions. With only the radiative loss of a perfect absorber with that gap, a film's efficiency would be 8.1%. That is as uncertain as the absorption near the edge.", "The shift exceeds the gap that it corrects, so the strength of the absorption near the edge is uncertain. Where that absorption is strong, the index is uncertain too, even at long wavelengths. In a magnet one shift for all transitions is crude, and those within an ion's own shell, which colour many such crystals, are missing. Its magnetic order, with its orbitals, has less symmetry than the given structure, and so adds to any difference between polarisations. Domains, or warmth, would average that part out. Local fields would lower the index and the absorption most for light polarised perpendicular to its layers. In our tests on four layered semiconductors, that index less the one within the layers was 0.2 to 0.6 too high, so a large birefringence may be half the real one, and a small one many times too small or of the wrong sign. With uranium, spin–orbit coupling could lower the edge by anything from almost nothing to about 1.2 eV, and no value from this spectrum is corrected for that. If p, d or f levels of uranium form a band edge, spin–orbit coupling mixes them, which can brighten a weak or forbidden transition, though not one that parity forbids, and can shrink the spread between polarisations. r²SCAN+rVV10 misplaces the f levels of uranium, so the transitions from or to them are unreliable.", "The order of its spins splits polarisations that the given structure makes alike, so the spread of the onsets is unsure, and the birefringence may owe something to that order.", "The remaining notes are on the crystal's structure and ground state.", "The magnetic order is undecided, since the lowest states are too close to rank with confidence.", "A distortion to a lower symmetry strains the crystal by up to 1.3% and shifts atoms by up to 0.01 Å, which is averaged out in the structure that is given."]}, "run_times": {"this_property": ["HSE06 single point with band energies, 2 runs (5 atoms, 100 k-points, bands at 5 k-points, spin-polarised): 70 s to 2.1 min each on 16 vCPUs.", "PBEsol+U single point, 2 runs (5 atoms, 32 k-points, spin-polarised): 6 to 8 s each on 4 vCPUs (Intel Xeon).", "PBEsol+U search for the lowest filling of the orbitals (5 atoms, 32 k-points, spin-polarised, light settings): 23 s on 4 vCPUs (Intel Xeon).", "r²SCAN+rVV10 single point with independent-particle optics, 2 runs (5 atoms, 500 k-points, spin-polarised): 1.9 min (1 k-point for the optics, 20 empty bands) and 14 min (30 empty bands, k·p interpolation between the k-points) on 4 vCPUs (Intel Xeon).", "Together these used 2.0 vCPU-hours."]}}